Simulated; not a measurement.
{"formula": "Ba2Pd(PO4)2", "space_group": "C2/m", "property": "surface energy and band edges", "of": {"face": "(1 1 -1)", "termination": "O, with P at 1.52 Å, O at 1.60 Å, O at 1.96 Å, O at 2.36 Å and Ba at 3.11 Å beneath it as cut"}, "method": {"name": "r²SCAN on a slab, with HSE06 for the band edges that are marked so", "program": "dft", "known_error": "In our tests on ten faces, ionisation energies were on average 0.4 eV off in HSE06 and 0.8 in r²SCAN, and up to 1.1 and 1.7 too low (MgO), and seven faces' affinities 0.3 and 0.4 eV off on average, and up to 0.9 and 1.2; the surface energy is untested."}, "notes": ["The band edges are the crystal's own, and leave out the face's states in the gap.", "The cut isn't flat, but goes round some atoms.", "The cut breaks 15.4 Ba–O (2.81 to 2.90 Å) and 3.8 Pd–O (2.02 Å) bonds per nm², for the two new faces together.", "The slab is bare and stoichiometric. A learned potential (PET-OMat) chose its cut and starting positions, from which r²SCAN relaxed it, with its middle held. A reconstruction may have been missed.", "The remaining notes are on the crystal's structure and ground state.", "In our tests on compounds of Rh, Ir, Pd, Pt or Au with oxygen or a halogen, the gap in r²SCAN was typically 30 to 50% narrower than HSE06's, which may itself be too wide."], "caution": "Some of these results are doubtful; see the notes after them.", "structure": {"cell": {"a": 12.248, "b": 5.196, "c": 6.909, "beta": 104.83}, "sites": [["Ba", "4i", 0.3283, 0, 0.2867], ["Pd", "2a", 0, 0, 0], ["P", "4i", 0.3644, 0, 0.7949], ["O", "4i", 0.2446, 0, 0.6554], ["O", "4i", 0.453, 0, 0.6777], ["O", "8j", 0.1274, 0.2598, 0.0648]], "relaxed_in": "r²SCAN", "starting_structure": "a calculated one, made by putting other elements into a structure from the Materials Project or the Crystallography Open Database and relaxing it with the learned potential PET-OMat", "slab": {"atoms": 65, "thickness_A": 20.4, "surface_cell": {"a": 6.65, "b": 8.39, "gamma": 69.1}}}, "values": {"surface_energy_J_per_m2": 0.79, "ionisation_energy_eV": 8.1, "electron_affinity_eV": 6.17, "ionisation_energy_hse06_eV": 9.29, "electron_affinity_hse06_eV": 5.69, "gap_at_face_eV": 1.29, "filled_surface_states_above_valence_top_eV": 0.64, "tensile_surface_stress_averaged_over_directions_N_per_m": 0.2, "outer_atoms_move_out_from_slab_middle_A": {"O": -0.11}}, "ground_state": {"method": "r²SCAN", "program": "dft", "energy_above_hull_meV_per_atom": 6, "magnetic_order": "none"}, "notes_on_the_results": {"notes": ["Relaxing moves O atoms by up to 2.6 Å, so the values are of a face that has rearranged, and may no longer end as it was cut."]}, "run_times": {"this_property": ["The learned potential PET-OMat, first guess at the structure, which DFT may not use (13 atoms): 17 s on 4 vCPUs (Intel Xeon).", "The learned potential PET-OMat, screening and relaxations of candidate slabs, 3 runs (at most 128 atoms): from 74 s (1 face) to 8.9 min (15 faces) on 16 vCPUs, summing to 13 min.", "r²SCAN relaxation in a fixed cell, 6 runs (cell with vacuum): from 17 s (26 atoms, 16 k-points, 6 steps) to 39 s (65 atoms, 6 k-points, 6 steps) on 16 vCPUs, summing to 2.9 min.", "r²SCAN single point, 7 runs: from 14 s (13 atoms, 4×4×4 k-mesh) to 39 s (39 atoms, 4 k-points, cell with vacuum) on 4 vCPUs, summing to 2.8 min.", "r²SCAN single point, 5 runs (cell with vacuum): from 14 s (39 atoms, 16 k-points) to 49 s (65 atoms, 12 k-points) on 16 vCPUs, summing to 2.1 min.", "r²SCAN single point with band energies, 3 runs (cell with vacuum): from 38 s (39 atoms, 16 k-points, bands at 26 k-points) to 58 s (65 atoms, 12 k-points, bands at 20 k-points) on 16 vCPUs, summing to 2.3 min.", "r²SCAN single point with band energies, 2 runs (13 atoms, bands at 1 k-point): 11 s (36 k-points) and 12 s (48 k-points) on 4 vCPUs (AMD EPYC).", "HSE06 single point with band energies (13 atoms, 48 k-points, bands at 1 k-point): 17 s on 16 vCPUs (Intel Xeon).", "HSE06 single point, 3 runs (cell with vacuum): from 27 s (26 atoms, 9 k-points) to 60 s (39 atoms, 9 k-points) on 16 vCPUs (AMD EPYC), summing to 2.2 min.", "Together these used 6.2 vCPU-hours.", "These runs were for 3 cuts of its faces together."]}}